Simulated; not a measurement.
{"formula": "NaCd2MnBr8", "space_group": "P2/m", "property": "magnetic ground state among collinear orders", "method": {"name": "r²SCAN+U+rVV10 (U = 1.7 eV on Mn)", "program": "dft", "known_error": "On oxides and halides with a U in our tests, it told rightly whether a magnet has a net moment or is an antiferromagnet in 158 of 184, missed measured ordered moments by 0.3 μB on average, and gave an order to 10 of 11 that really have none. Its competing phases and elements may have used any of our builds. Put on one zero, their energies agreed within 0.13 meV per atom in nine of ten, but about one magnetic run in fifty ended in another state."}, "notes": ["The moments are spins alone, and a site's is that within a sphere whose radius is about 0.4 of its atom's shortest bond.", "A label such as Br3 counts that element's sites, in the structure's order.", "In our tests on five chlorides and bromides, the gap in r²SCAN with a U was up to 1.5 eV too narrow."], "caution": "Some of these results are doubtful; see the notes after them.", "structure": {"cell": {"a": 6.239, "b": 7.959, "c": 6.826, "beta": 91.39}, "sites": [["Na", "1a", 0, 0, 0], ["Cd", "2l", 0.5, 0.2551, 0.5], ["Mn", "1b", 0, 0.5, 0], ["Br", "2m", 0.2722, 0, 0.6574], ["Br", "2n", 0.2493, 0.5, 0.6544], ["Br", "4o", 0.2374, 0.2786, 0.1431]], "relaxed_in": "r²SCAN+U+rVV10 (U = 1.7 eV on Mn)", "starting_structure": "a calculated one from the Alexandria database"}, "values": {"magnetic_order": "antiferromagnetic", "kind_of_order_is_decided_in_this_method": true, "net_moment_μB_per_formula_unit": 0.0, "site_moments_μB": {"Mn": [4.03, -4.03], "Br3": [0.06, -0.06]}, "list_of_orders": [{"order": "the ground state's order (spins opposed in none of the Mn–Mn pairs at 6.24 Å, all at 6.83 Å and none at 7.96 Å)", "energy_meV_per_magnetic_atom": -2.9}, {"order": "spins opposed in none of the Mn–Mn pairs at 6.24 Å, all at 6.83 Å and all at 7.96 Å", "energy_meV_per_magnetic_atom": -2.7}, {"order": "spins opposed in all of the Mn–Mn pairs at 6.24 Å, none at 6.83 Å and none at 7.96 Å", "energy_meV_per_magnetic_atom": -1.7}, {"order": "spins opposed in all of the Mn–Mn pairs at 6.24 Å, none at 6.83 Å and all at 7.96 Å", "energy_meV_per_magnetic_atom": -1.5}, {"order": "parallel spins", "energy_meV_per_magnetic_atom": 0}]}, "ground_state": {"method": "r²SCAN+U+rVV10", "program": "dft", "energy_above_hull_meV_per_atom": 76}, "notes_on_the_results": {"notes": ["By their coarse meshes of k-points, the list's energies can be several meV off.", "Spins are parallel out to 6.24 Å, and opposed in all of the Mn–Mn pairs at 6.83 Å and in none at 7.96 Å. The spins form alternating (001) layers, 6.8 Å apart. With its spins parallel, the net moment is 4.00 μB per formula unit, which counts the spin outside the spheres too.", "This is the lowest state found from eight collinear starts. The list's distances and energies, per Mn, are from rougher runs with fewer k-points, on the structure relaxed from parallel spins. With the full k-points, and relaxed only where that promised a gain, this state lies 3.0 meV per Mn below parallel spins. Relaxing this order promised next to no gain, so its structure is the one to which the parallel start relaxed. The list leaves out further states, from −1.2 up.", "The electrons with a U may settle in several states, and this is the lowest that a search found in this cell."]}}